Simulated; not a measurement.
{"subject": "A step of wet etching: the Si–Cl bond of Si(SiH₃)₃–Cl, attacked in water by H₃PO₄, with 3 further water molecules", "context": "The cluster is a free molecule that stands for one site of silicon after a halogen's etch, with no lattice to hold it. The etchant is met in hot phosphoric acid. Clusters and etchants are crossed systematically, so this needn't be a workable etch, and one step's rate isn't a film's etch rate.", "cluster_smiles": "[SiH3][Si:1]([SiH3])([SiH3])[Cl:2]", "etchant_smiles": "[OH:3]P(O)(O)=O", "numbered_atoms": "1 is the centre, 2 leaves it, and 3 or an atom like it attacks. Protons on N, O, S and halogens are free to move, so the names are of the starting forms.", "total_charge": 0, "method": {"search": "A learned potential (OrbMol-v2), with a correction for the solvent that we fitted to DFT, searched at random for the complexes, intermediates and saddles, with protons passing directly or by way of the other molecules. It kept only paths on which the named etchant breaks the named bond, though a water may bind the centre too, and which leave the cluster's other bonds whole. So an attack by another of the molecules, on another bond or on a capping group may be faster. Most of that search ran on a quicker network that we taught to copy the potential, which then refined the lowest. All structures are closed shells, so no path by way of radicals, or of the solid's own electrons and holes, was searched.", "structures_and_vibrations": "B3LYP-D4 in PySCF, in a C-PCM continuum of water with SMD's radii (but at least 2 Å for metals), then converged the lowest candidates, followed each saddle downhill to both its ends by relaxations in short steps, and gave the vibrations, by differences of its forces. Its basis is def2-SVP on H to F, and def2-TZVP on heavier atoms without the main groups' f functions, with diffuse functions on N, chalcogens and halogens. Every structure, vibration and energy here is from DFT or beyond. ", "energies": "Final energies are single points by PySCF, in the def2-TZVPD basis with density fitting, in SMD's continuum of water at 25 °C, with SMD18's radii for Br and I and at least 2 Å for each metal. Elements past Kr have def2's scalar-relativistic core potentials, and there is no other relativity, no spin–orbit coupling and no counterpoise correction. The second continuum is C-PCM, with 1.2 times the van der Waals radii (1.32 Å for H, and at least 2.4 Å for metals) and no surface tensions. The values in a vacuum are on the same structures. There most ions with two or more negative charges don't bind their last electrons, which only the basis holds in. CCSD(T) is a composite estimate of its basis limit in a vacuum, with ωB97M-V's solvation energy added: Hartree–Fock in quadruple zeta, MP2's correlation extrapolated from triple and quadruple zeta (both by PySCF), and Psi4's DLPNO-CCSD(T) less its local MP2 in triple zeta, with its normal cut-offs, but for a tight one on pairs and looser ones on triples. The bases are jun-cc-pV(n+d)Z for H, B to F and Al to Cl, cc-pwCVnZ for the d block, and aug-cc-pwCVnZ less its highest diffuse shell for the heavier p block, with core potentials from Cu on. The d block's outer cores and the heavier p block's d shells are correlated, and other cores are frozen. On 14 small reactions of ours, the local approximation was 0.014 eV (0.6% of their mean size) from canonical CCSD(T) on average, and at most 0.04 eV (3%), and bound every complex a little too weakly.", "charges_and_bond_orders": "Charges, Wiberg's bond orders (both in intrinsic atomic orbitals) and frontier levels are ωB97M-V's in SMD. Atoms are numbered by their lines in that point's own structure, and angles are in degrees.", "free_energies": "A free energy adds to each method's energy the zero-point and thermal terms of a rigid rotor and harmonic oscillator, with Grimme's free-rotor entropy for soft modes, at 1 mol/L. Each state is the lowest arrangement that was found for it, with no symmetry number or entropy of conformers, so values are for one bond. Changes of conformer and of hydrogen bonds, the moves of protons away from an intermediate's centre or within the reactants' and products' complexes, and a metal's uptake of water are all taken to be fast.", "barriers_and_rates": "The barrier is the largest rise in free energy along the path, from the separate reactants, their complex, or any intermediate that is reached before that rise's top. B3LYP-D4, with estimated thermal terms, judges which minima off the path are so reached. But where such a minimum seemed deep enough to raise the barrier, and its way in lay within about 30 kJ/mol of that top, ωB97M-V at 25 °C settles it for all methods. Every method's barrier is along the path that is lowest by ωB97M-V, which needn't be its own lowest. Rates are Eyring's, with no tunnelling or recrossing. The continuum is that of pure water at 25 °C at every temperature, which is a rough stand-in for a hot or concentrated bath, and its own entropy is counted in the energy. Bringing molecules together costs a gas's entropy here, so a barrier from the separate reactants probably grows too fast with temperature, by roughly 15 kJ/mol in 100 K, and these rates give no reliable activation energy."}, "known_errors": "These calculations missed their check against measurements, in every method. On 31 measured rates of molecules in water, ωB97M-V's barriers are 13 kJ/mol (17%) off on average, which is over a hundredfold in rate. It orders 49 of 53 clearly different pairs of molecules' rates rightly, but its differences are about as far off as the measured ones are large. Against 19 etch rates of Si, Ge and their compounds, each taken as one site's barrier, it's 27 kJ/mol (30%) off, and orders only 16 of 21 clear pairs rightly, so it doesn't predict selectivities. Its 22 activation energies are 30 kJ/mol (51%) too low on average. No molecule tested an oxidation, fluoride's attack on Si, or any bond of Si or Ge but Si–O, and nothing tested HfO₂, ZrO₂, a low-k film or any III–V compound but AlN. In our own tests, three new searches in place of the one, with an earlier and less thorough way of following them up, moved 102 barriers by 4 kJ/mol (6%) on average, 13 of them by over 10, and by at most 26. Converging and vibrating the structures again in a triple-zeta basis on every atom moved 21 smaller cases' barriers by 1.2 kJ/mol (1.4%) on average, and by at most 4. The forces leave out the grid's response. Adding it, on a finer grid, moved 34 structures' free energies by 0.3 kJ/mol on average (0.4% of a typical barrier), and by at most 3.", "separate_reactants": {"about": "The zero of every level is the cluster alone at 1 mol/L, and the etchant together with its waters at 1 mol/L, each in the continuum.", "cluster": {"centre": "Si2", "centre's_charge": 0.22, "centre's_neighbours": [{"atoms": "Si2–Cl5", "group": "Cl, which leaves", "length_ang": 2.128, "bond_order": 0.82, "charge": -0.38, "hydrogen_bonds_accepted": 0}, {"atoms": "Si2–Si1", "group": "SiH₃", "length_ang": 2.348, "bond_order": 0.97, "charge": 0.42, "angle_from_the_leaving_atom": 107}, {"atoms": "Si2–Si3", "group": "SiH₃", "length_ang": 2.348, "bond_order": 0.97, "charge": 0.41, "angle_from_the_leaving_atom": 106}, {"atoms": "Si2–Si4", "group": "SiH₃", "length_ang": 2.348, "bond_order": 0.97, "charge": 0.42, "angle_from_the_leaving_atom": 107}], "highest_filled_eV": -9.617, "lowest_empty_eV": 0.582}, "etchant_with_its_waters": {"molecules": "H₃PO₄ + 3 H₂O", "highest_filled_eV": -11.023, "imaginary_modes_counted_as_real_per_cm": ["14i"]}}, "mechanism": "associative: the centre takes a new group, and the bond breaks afterwards", "lowest_path_found": [{"point": "the reactants' complex", "molecules": "Si₄H₉Cl + H₃PO₄ + 3 H₂O", "free_energy_at_25_C_kJ_per_mol": {"ωB97M-V": 23.7, "PBE0-D3(BJ)": 28.7, "r²SCAN-D4": 30.0, "LC-ωPBE-D3(BJ)": 26.0, "ωB97M-V in C-PCM": 23.5}, "energy_without_thermal_terms_by_ωB97M-V_kJ_per_mol": -38.7, "centre": "Si2", "centre's_charge": 0.24, "centre's_neighbours": [{"atoms": "Si2–Cl5", "group": "Cl, which leaves", "length_ang": 2.178, "bond_order": 0.73, "charge": -0.44, "hydrogen_bonds_accepted": 0}, {"atoms": "Si2–Si1", "group": "SiH₃", "length_ang": 2.344, "bond_order": 0.97, "charge": 0.43, "angle_from_the_leaving_atom": 104}, {"atoms": "Si2–Si3", "group": "SiH₃", "length_ang": 2.343, "bond_order": 0.97, "charge": 0.44, "angle_from_the_leaving_atom": 103}, {"atoms": "Si2–Si4", "group": "SiH₃", "length_ang": 2.349, "bond_order": 0.97, "charge": 0.42, "angle_from_the_leaving_atom": 101}]}, {"point": "saddle 1", "what": "Between the two ends of its descents, Si2–O9 forms.", "unstable_mode_per_cm": "60i", "that_mode_mostly_changes": ["Si2–O9"], "free_energy_at_25_C_kJ_per_mol": {"ωB97M-V": 25.4, "PBE0-D3(BJ)": 31.6, "r²SCAN-D4": 32.2, "LC-ωPBE-D3(BJ)": 29.3, "ωB97M-V in C-PCM": 24.5}, "energy_without_thermal_terms_by_ωB97M-V_kJ_per_mol": -39.1, "centre": "Si2", "centre's_charge": 0.28, "centre's_neighbours": [{"atoms": "Si2–Cl5", "group": "Cl, which leaves", "length_ang": 2.304, "bond_order": 0.56, "charge": -0.53, "hydrogen_bonds_accepted": 0}, {"atoms": "Si2–Si1", "group": "SiH₃", "length_ang": 2.339, "bond_order": 0.97, "charge": 0.43, "angle_from_the_leaving_atom": 98}, {"atoms": "Si2–Si3", "group": "SiH₃", "length_ang": 2.34, "bond_order": 0.98, "charge": 0.42, "angle_from_the_leaving_atom": 91}, {"atoms": "Si2–Si4", "group": "SiH₃", "length_ang": 2.34, "bond_order": 0.98, "charge": 0.42, "angle_from_the_leaving_atom": 91}, {"atoms": "Si2–O9", "group": "O(P)", "length_ang": 2.208, "bond_order": 0.23, "charge": -1.0, "hydrogen_bonds_accepted": 0, "angle_from_the_leaving_atom": 178}]}, {"point": "intermediate 1", "what": "an adduct", "molecules": "Si₄H₁₂PO₄Cl + 3 H₂O", "free_energy_at_25_C_kJ_per_mol": {"ωB97M-V": 15.7, "PBE0-D3(BJ)": 21.2, "r²SCAN-D4": 21.0, "LC-ωPBE-D3(BJ)": 20.2, "ωB97M-V in C-PCM": 11.9}, "energy_without_thermal_terms_by_ωB97M-V_kJ_per_mol": -47.4, "centre": "Si2", "centre's_charge": 0.36, "centre's_neighbours": [{"atoms": "Si2–Cl5", "group": "Cl, which leaves", "length_ang": 2.62, "bond_order": 0.3, "charge": -0.68, "hydrogen_bonds_accepted": 0}, {"atoms": "Si2–Si1", "group": "SiH₃", "length_ang": 2.335, "bond_order": 0.98, "charge": 0.43, "angle_from_the_leaving_atom": 82}, {"atoms": "Si2–Si3", "group": "SiH₃", "length_ang": 2.338, "bond_order": 0.98, "charge": 0.41, "angle_from_the_leaving_atom": 81}, {"atoms": "Si2–Si4", "group": "SiH₃", "length_ang": 2.338, "bond_order": 0.98, "charge": 0.41, "angle_from_the_leaving_atom": 81}, {"atoms": "Si2–O9", "group": "O(P)", "length_ang": 1.851, "bond_order": 0.45, "charge": -0.96, "hydrogen_bonds_accepted": 0, "angle_from_the_leaving_atom": 179}]}, {"point": "held point 1", "what": "No clearly lower saddle was found for this part, in which Si2–Cl5 breaks. So B3LYP-D4 held that bond at a series of lengths, and relaxed each structure from its neighbour, starting from an arrangement that the learned potential had searched for. This is that scan's highest point.", "scan's_lengths_ang": [2.65, 2.75, 2.9], "scan's_B3LYP-D4_energies_above_a_minimum_with_the_bond_whole_kJ_per_mol": [24.6, 16.8, 6.1], "free_energy_at_25_C_kJ_per_mol": {"ωB97M-V": 52.3, "PBE0-D3(BJ)": 49.1, "r²SCAN-D4": 48.6, "LC-ωPBE-D3(BJ)": 53.0, "ωB97M-V in C-PCM": 52.2}, "energy_without_thermal_terms_by_ωB97M-V_kJ_per_mol": -19.4, "centre": "Si2", "centre's_charge": 0.48, "centre's_neighbours": [{"atoms": "Si2–Cl5", "group": "Cl, which leaves", "length_ang": 2.65, "bond_order": 0.18, "charge": -0.61, "hydrogen_bonds_accepted": 2}, {"atoms": "Si2–Si1", "group": "SiH₃", "length_ang": 2.346, "bond_order": 0.96, "charge": 0.39, "angle_from_the_leaving_atom": 79}, {"atoms": "Si2–Si3", "group": "SiH₃", "length_ang": 2.341, "bond_order": 0.97, "charge": 0.41, "angle_from_the_leaving_atom": 80}, {"atoms": "Si2–Si4", "group": "SiH₃", "length_ang": 2.389, "bond_order": 0.89, "charge": 0.28, "angle_from_the_leaving_atom": 178}, {"atoms": "Si2–O9", "group": "O(P)", "length_ang": 1.715, "bond_order": 0.61, "charge": -0.95, "hydrogen_bonds_accepted": 0, "angle_from_the_leaving_atom": 81}]}, {"point": "the products' complex", "molecules": "Si₄H₁₁PO₄ + Cl⁻ + H₃O⁺ + 2 H₂O", "free_energy_at_25_C_kJ_per_mol": {"ωB97M-V": 22.2, "PBE0-D3(BJ)": 13.0, "r²SCAN-D4": 10.7, "LC-ωPBE-D3(BJ)": 18.3, "ωB97M-V in C-PCM": 24.1}, "energy_without_thermal_terms_by_ωB97M-V_kJ_per_mol": -42.3, "centre": "Si2", "centre's_charge": 0.44, "centre's_neighbours": [{"atoms": "Si2–Cl5", "group": "Cl, which leaves", "length_ang": 5.202, "bond_order": 0, "charge": -0.76, "hydrogen_bonds_accepted": 2}, {"atoms": "Si2–Si1", "group": "SiH₃", "length_ang": 2.345, "bond_order": 0.98, "charge": 0.41}, {"atoms": "Si2–Si3", "group": "SiH₃", "length_ang": 2.352, "bond_order": 0.97, "charge": 0.39}, {"atoms": "Si2–Si4", "group": "SiH₃", "length_ang": 2.352, "bond_order": 0.97, "charge": 0.38}, {"atoms": "Si2–O10", "group": "O(P)", "length_ang": 1.707, "bond_order": 0.65, "charge": -0.95, "hydrogen_bonds_accepted": 0}]}], "barrier": {"at_25_C_kJ_per_mol": {"ωB97M-V": 52.3, "PBE0-D3(BJ)": 49.1, "r²SCAN-D4": 48.6, "LC-ωPBE-D3(BJ)": 53.0, "ωB97M-V in C-PCM": 52.2}, "range_over_the_methods_kJ_per_mol": 4.4, "that_range_as_percent_of_ωB97M-V's_barrier": 8, "by_ωB97M-V_it_runs": "from the separate reactants to held point 1", "its_parts_by_ωB97M-V_kJ_per_mol": {"energy_in_a_vacuum": -89.0, "the_continuum": 69.6, "zero_point_energy": 8.9, "thermal_enthalpy": -4.5, "minus_T_times_entropy": 67.3}, "the_same_rise_by_the_structures'_B3LYP-D4_kJ_per_mol": 58.8}, "rates": [{"celsius": 25, "barrier_by_ωB97M-V_kJ_per_mol": 52.3, "log10_of_the_rate_per_second_with_1_mol_per_L_of_etchant": {"ωB97M-V": 3.6, "PBE0-D3(BJ)": 4.2, "r²SCAN-D4": 4.3, "LC-ωPBE-D3(BJ)": 3.5, "ωB97M-V in C-PCM": 3.7}, "log10_of_the_dilute_rate_constant_from_the_separate_reactants_by_ωB97M-V_L_per_mol_s": 3.6}, {"celsius": 80, "barrier_by_ωB97M-V_kJ_per_mol": 64.5, "log10_of_the_rate_per_second_with_1_mol_per_L_of_etchant": {"ωB97M-V": 3.3, "PBE0-D3(BJ)": 3.8, "r²SCAN-D4": 3.9, "LC-ωPBE-D3(BJ)": 3.2, "ωB97M-V in C-PCM": 3.4}}, {"celsius": 160, "barrier_by_ωB97M-V_kJ_per_mol": 82.1, "log10_of_the_rate_per_second_with_1_mol_per_L_of_etchant": {"ωB97M-V": 3.1, "PBE0-D3(BJ)": 3.4, "r²SCAN-D4": 3.5, "LC-ωPBE-D3(BJ)": 3.0, "ωB97M-V in C-PCM": 3.1}}], "net_reaction": {"about": "That bond's reaction with the neutral reagent, between separate molecules in the continuum with no explicit water, each at 1 mol/L but for water, which is pure. Against eight measured equilibria, ωB97M-V's net reactions are 28 kJ/mol (109%) too favourable for the four in which HF replaces a borate's OH, and 6 (47%) off on average for the rest.", "smiles": "O=P(O)(O)O + [SiH3][Si]([SiH3])([SiH3])Cl >> Cl + O=P(O)(O)O[Si]([SiH3])([SiH3])[SiH3]", "free_energy_at_25_C_kJ_per_mol": {"ωB97M-V": 22.1, "PBE0-D3(BJ)": 27.5, "r²SCAN-D4": 24.6, "LC-ωPBE-D3(BJ)": 19.0, "CCSD(T)": 22.7, "ωB97M-V in C-PCM": 18.0}, "energy_without_thermal_terms_by_ωB97M-V_kJ_per_mol": 15.5}, "other_saddles_or_held_points": {"about": "These are the structures' own B3LYP-D4 energies, with no thermal terms, above the reactants' complex. None is on the paths above.", "list": [{"between": ["the reactants' complex", "the products' complex"], "is_a_saddle": false, "energy_kJ_per_mol": 62.2, "changing_bonds_ang": ["Si–O 3.37"]}]}, "starts_in_the_search": 11082, "doubts": ["Some of these results are doubtful; see the notes after them."], "series": ["Si–Cl, with H or SiH₃ on the centre, in which what changes is the number of SiH₃ groups on the centre", "Si(SiH₃)₃–Cl with each etchant"], "structures_ang": {"the separate cluster": ["Si 0.657 1.879 1.065", "Si -0.379 0.236 -0.254", "Si 1.070 -0.647 -1.876", "Si -1.388 -1.443 1.040", "Cl -1.948 1.209 -1.313", "H -0.328 2.460 2.014", "H 1.196 2.957 0.197", "H 1.770 1.257 1.828", "H 1.616 0.451 -2.715", "H 2.188 -1.349 -1.195", "H 0.336 -1.608 -2.739", "H -2.103 -2.399 0.157", "H -0.334 -2.166 1.799", "H -2.352 -0.836 1.992"], "the reactants' complex": ["Si -3.490 -1.608 1.357", "Si -2.602 -1.862 -0.797", "Si -0.795 -3.343 -0.978", "Si -2.400 0.166 -1.965", "Cl -4.184 -2.851 -1.922", "O 0.956 0.256 -0.775", "P 0.442 0.010 0.690", "O 1.649 -0.508 1.549", "O -0.681 -0.954 0.717", "O -0.026 1.393 1.284", "O 2.826 2.094 -0.869", "O 1.626 3.470 1.164", "O 3.974 0.498 1.050", "H -4.924 -2.009 1.371", "H -3.410 -0.192 1.797", "H -2.769 -2.462 2.335", "H -0.471 -3.945 0.341", "H 0.411 -2.665 -1.514", "H -1.141 -4.453 -1.909", "H -1.425 0.040 -3.080", "H -3.726 0.506 -2.550", "H -1.981 1.281 -1.082", "H 2.467 2.780 -0.258", "H 4.592 -0.178 0.730", "H 1.669 0.962 -0.891", "H 3.100 2.547 -1.681", "H 0.621 2.159 1.267", "H 1.150 4.308 1.044", "H 3.783 1.072 0.272", "H 2.574 -0.115 1.360", "H 2.187 3.602 1.946"], "saddle 1": ["Si -3.618 -2.013 1.055", "Si -2.146 -1.694 -0.734", "Si -0.230 -3.032 -0.878", "Si -2.386 0.206 -2.079", "Cl -3.225 -2.997 -2.298", "O 0.771 0.300 -0.612", "P 0.101 0.348 0.804", "O 1.112 -0.196 1.862", "O -1.156 -0.455 0.802", "O -0.242 1.838 1.157", "O 2.891 1.808 -0.727", "O 1.735 3.581 1.020", "O 3.591 0.271 1.446", "H -4.750 -2.909 0.704", "H -4.180 -0.706 1.490", "H -2.894 -2.611 2.209", "H -0.623 -4.453 -0.684", "H 0.815 -2.703 0.124", "H 0.362 -2.902 -2.236", "H -3.812 0.331 -2.481", "H -1.982 1.472 -1.417", "H -1.576 0.042 -3.316", "H 2.594 2.608 -0.235", "H 3.568 0.778 0.603", "H 1.597 0.872 -0.747", "H 3.296 2.111 -1.554", "H 0.517 2.500 1.147", "H 1.431 4.471 0.776", "H 4.082 -0.542 1.250", "H 2.117 -0.022 1.706", "H 2.239 3.698 1.842"], "intermediate 1": ["Si -3.670 -2.026 1.042", "Si -2.014 -1.421 -0.490", "Si -0.311 -2.967 -0.914", "Si -2.588 0.092 -2.176", "Cl -3.343 -3.059 -2.044", "O 0.729 0.473 -0.852", "P 0.157 0.561 0.595", "O 1.177 -0.024 1.613", "O -1.111 -0.263 0.637", "O -0.181 2.025 0.965", "O 3.144 1.374 -1.210", "O 1.696 3.413 1.924", "O 3.403 1.277 1.531", "H -5.017 -1.654 0.537", "H -3.476 -1.339 2.352", "H -3.645 -3.489 1.296", "H -0.715 -4.330 -0.486", "H 0.935 -2.621 -0.171", "H 0.027 -2.999 -2.360", "H -4.062 0.161 -2.351", "H -2.115 1.469 -1.850", "H -1.972 -0.298 -3.471", "H 3.180 2.264 -1.602", "H 3.557 1.311 0.557", "H 1.662 0.840 -1.020", "H 3.674 0.811 -1.799", "H 0.576 2.618 1.377", "H 1.546 3.651 2.853", "H 4.218 0.946 1.940", "H 2.093 0.431 1.647", "H 2.445 2.773 1.931"], "held point 1": ["Si 0.399 -2.816 0.926", "Si -0.463 -1.422 -0.753", "Si 0.332 -1.631 -2.945", "Si -2.687 -2.272 -0.956", "Cl 1.969 -0.405 -0.481", "O -0.913 0.730 2.106", "P -1.425 1.102 0.757", "O -1.105 2.560 0.293", "O -0.894 0.196 -0.383", "O -3.000 1.017 0.800", "O 1.315 2.706 -0.648", "O 2.231 3.177 1.897", "O 1.631 0.763 2.331", "H 1.597 -3.546 0.435", "H -0.619 -3.834 1.317", "H 0.760 -2.051 2.145", "H 1.577 -2.439 -3.007", "H 0.591 -0.284 -3.516", "H -0.685 -2.300 -3.807", "H -3.445 -2.283 0.331", "H -3.528 -1.518 -1.934", "H -2.649 -3.688 -1.432", "H 1.578 1.764 -0.770", "H 1.921 1.762 2.216", "H 1.877 0.313 1.472", "H 1.468 3.145 -1.500", "H -3.459 1.243 -0.029", "H 2.030 3.200 0.932", "H 0.602 0.754 2.333", "H -0.180 2.681 -0.111", "H 3.177 3.375 1.979"], "the products' complex": ["Si -1.733 -3.011 1.457", "Si -0.198 -1.281 1.067", "Si 1.955 -1.818 1.846", "Si -0.934 0.753 1.989", "Cl -2.682 -1.345 -3.503", "O -0.196 1.228 -1.447", "P 0.516 -0.151 -1.657", "O 0.167 -0.728 -3.062", "O 1.990 -0.014 -1.496", "O -0.131 -1.147 -0.634", "O -2.712 1.203 -1.718", "O 1.180 3.413 -0.391", "O 3.043 1.769 -0.074", "H -3.061 -2.651 0.895", "H -1.858 -3.213 2.924", "H -1.262 -4.270 0.826", "H 2.853 -0.635 1.792", "H 2.539 -2.910 1.026", "H 1.846 -2.269 3.258", "H -1.178 0.525 3.437", "H -2.199 1.194 1.346", "H 0.093 1.812 1.836", "H -1.235 1.243 -1.534", "H -0.814 -0.962 -3.233", "H 0.566 2.780 -0.826", "H -2.854 0.390 -2.269", "H -3.138 1.015 -0.866", "H 3.084 1.477 0.855", "H 1.385 4.086 -1.059", "H 2.647 0.986 -0.636", "H 2.320 2.530 -0.148"]}, "notes_on_the_results": {"doubts": ["The highest point of the climb is held point 1, and no saddle, so the barrier is only a rough one."]}, "run_times": ["search by a learned potential (OrbMol-v2) plus a model of solvation (31 atoms): 1,073 s on 32 vCPUs (AMD EPYC).", "convergence of saddles, with the descents to their ends, by B3LYP-D4 in C-PCM water, in PySCF, 3 runs (31 atoms): 595 to 2,267 s each on 16 vCPUs (AMD EPYC).", "relaxation of the lowest candidates by B3LYP-D4 in C-PCM water, in PySCF, 3 runs (31 atoms): 662 to 1,051 s each on 16 vCPUs (AMD EPYC).", "vibrations by B3LYP-D4 in C-PCM water, in PySCF, 6 runs (31 atoms): 1,000 to 1,348 s each on 32 vCPUs (AMD EPYC, Intel Xeon).", "def2-TZVPD single points in PySCF, in four functionals in SMD water, and in ωB97M-V also in C-PCM and a vacuum, 7 runs (31 atoms): 695 to 1,080 s each on 8 vCPUs (AMD EPYC, Intel Xeon).", "search by a learned potential (OrbMol-v2) plus a model of solvation, 5 runs (14 to 31 atoms): 23 to 790 s each on 16 vCPUs (AMD EPYC, Intel Xeon).", "relaxed scan of a bond by B3LYP-D4 in C-PCM water, in PySCF (31 atoms): 1,213 s on 16 vCPUs (Intel Xeon).", "relaxation of the lowest candidates by B3LYP-D4 in C-PCM water, in PySCF, 5 runs (2 to 17 atoms): 16 to 276 s each on 4 vCPUs (AMD EPYC, Intel Xeon).", "vibrations by B3LYP-D4 in C-PCM water, in PySCF, 4 runs (14 to 20 atoms): 177 to 410 s each on 16 vCPUs (AMD EPYC).", "def2-TZVPD single points in PySCF, in four functionals in SMD water, and in ωB97M-V also in C-PCM and a vacuum, 6 runs (2 to 20 atoms): 9 to 465 s each on 4 vCPUs (AMD EPYC, Intel Xeon).", "search by a learned potential (OrbMol-v2) plus a model of solvation, 2 runs (2 to 8 atoms): 9 to 161 s each on 4 vCPUs (AMD EPYC).", "vibrations by B3LYP-D4 in C-PCM water, in PySCF, 2 runs (2 to 8 atoms): 7 to 79 s each on 4 vCPUs (AMD EPYC).", "relaxation of the lowest candidates by B3LYP-D4 in C-PCM water, in PySCF (20 atoms): 424 s on 8 vCPUs (Intel Xeon)."]}